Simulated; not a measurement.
{"formula": "MgV5O12", "space_group": "P1", "property": "electric field gradients and quadrupole couplings", "method": {"name": "r²SCAN+U (U = 1 eV on V)", "program": "dft", "known_error": "In our tests on 74 crystals, none a known magnet or with a U, 83 quadrupole couplings lay typically 10% from the measured ones, but small ones can be far off, and in four salts with nearly degenerate d orbitals Fe's Mössbauer splittings were mostly 1.6 to 3 times too large."}, "notes": ["The gradients are for atoms at rest. Vzz is the tensor's principal value of largest size. A coupling is the size of eQVzz/h, for the isotope's tabulated quadrupole moment Q (Stone, IAEA, INDC(NDS)-0833, 2021). A site's number counts its element's sites in the structure's order.", "The gradients are those of the magnetic state, whose order, uneven filling of the orbitals or slight distortion can give a site a gradient or an asymmetry that the structure's symmetry forbids. Where it makes a site's atoms differ, the largest is given. An NQR line leaves out the hyperfine field of that order, which would split it.", "The remaining notes are on the crystal's structure and ground state.", "In our tests on oxides, the gap in r²SCAN with a U missed measured ones by 0.5 eV on average, and was about as often too wide as too narrow.", "r²SCAN+U can choose the wrong magnetic order, or give one to a crystal that really has none."], "caution": "Some of these results are doubtful; see the notes after them.", "structure": {"cell": {"a": 5.759, "b": 6.671, "c": 6.746, "alpha": 84.26, "beta": 74.37, "gamma": 75.23}, "sites": [["Mg", "1a", 0.0012, 0.0007, -0.0016], ["V", "1a", 0.4837, 0.8338, 0.1691], ["V", "1a", 0.4937, 0.3066, 0.2852], ["V", "1a", 0.5095, 0.705, 0.692], ["V", "1a", 0.9873, 0.1231, 0.4793], ["V", "1a", 0.9985, 0.5304, 0.8775], ["O", "1a", 0.0074, 0.3041, 0.9968], ["O", "1a", 0.1409, 0.9596, 0.2599], ["O", "1a", 0.2041, 0.2918, 0.4303], ["O", "1a", 0.3023, 0.541, 0.7409], ["O", "1a", 0.4032, 0.8793, 0.8807], ["O", "1a", 0.4739, 0.5433, 0.1648], ["O", "1a", 0.5274, 0.8135, 0.4586], ["O", "1a", 0.6072, 0.1014, 0.1226], ["O", "1a", 0.6912, 0.2736, 0.4476], ["O", "1a", 0.8071, 0.5593, 0.7059], ["O", "1a", 0.8736, 0.7256, 0.0451], ["O", "1a", 0.993, 0.9945, 0.7006]], "relaxed_in": "r²SCAN+U (U = 1 eV on V)", "starting_structure": "a calculated one from the Materials Project"}, "values": {"sites": {"Mg": {"Vzz_1e21_V_per_m2": 1.05, "asymmetry": 0.94, "isotope": "25Mg", "quadrupole_coupling_size_MHz": 5.05, "highest_NQR_line_MHz": 1.35}, "V1": {"Vzz_1e21_V_per_m2": -5.75, "asymmetry": 0.4, "Vzz_axis": "towards a neighbouring O", "isotope": "51V", "quadrupole_coupling_size_MHz": 7.23, "highest_NQR_line_MHz": 1.53}, "V2": {"Vzz_1e21_V_per_m2": -3.19, "asymmetry": 0.42, "Vzz_axis": "at 18° to its shortest bond (to O)", "isotope": "51V", "quadrupole_coupling_size_MHz": 4.01, "highest_NQR_line_MHz": 0.843}, "V3": {"Vzz_1e21_V_per_m2": -4.5, "asymmetry": 0.15, "Vzz_axis": "at 22° to its shortest bond (to O)", "isotope": "51V", "quadrupole_coupling_size_MHz": 5.65, "highest_NQR_line_MHz": 1.21}, "V4": {"Vzz_1e21_V_per_m2": -5.84, "asymmetry": 0.31, "Vzz_axis": "at 58° to its shortest bond (to O)", "isotope": "51V", "quadrupole_coupling_size_MHz": 7.34, "highest_NQR_line_MHz": 1.56}, "V5": {"Vzz_1e21_V_per_m2": -3.63, "asymmetry": 0.42, "Vzz_axis": "at 20° to its shortest bond (to O)", "isotope": "51V", "quadrupole_coupling_size_MHz": 4.57, "highest_NQR_line_MHz": 0.961}, "O1": {"Vzz_1e21_V_per_m2": -2.02, "asymmetry": 0.54, "isotope": "17O", "quadrupole_coupling_size_MHz": 1.25, "highest_NQR_line_MHz": 0.356}, "O2": {"Vzz_1e21_V_per_m2": 2.52, "asymmetry": 0.72, "isotope": "17O", "quadrupole_coupling_size_MHz": 1.56, "highest_NQR_line_MHz": 0.433}, "O3": {"Vzz_1e21_V_per_m2": 3.78, "asymmetry": 0.15, "isotope": "17O", "quadrupole_coupling_size_MHz": 2.34, "highest_NQR_line_MHz": 0.699}, "O4": {"Vzz_1e21_V_per_m2": 4.03, "asymmetry": 0.14, "isotope": "17O", "quadrupole_coupling_size_MHz": 2.5, "highest_NQR_line_MHz": 0.746}, "O5": {"Vzz_1e21_V_per_m2": -3.47, "asymmetry": 0.58, "isotope": "17O", "quadrupole_coupling_size_MHz": 2.15, "highest_NQR_line_MHz": 0.609}, "O6": {"Vzz_1e21_V_per_m2": 3.33, "asymmetry": 0.33, "isotope": "17O", "quadrupole_coupling_size_MHz": 2.06, "highest_NQR_line_MHz": 0.605}, "O7": {"Vzz_1e21_V_per_m2": -2.73, "asymmetry": 0.95, "isotope": "17O", "quadrupole_coupling_size_MHz": 1.69, "highest_NQR_line_MHz": 0.45}, "O8": {"Vzz_1e21_V_per_m2": -2.98, "asymmetry": 0.99, "isotope": "17O", "quadrupole_coupling_size_MHz": 1.84, "highest_NQR_line_MHz": 0.489}, "O9": {"Vzz_1e21_V_per_m2": 3.38, "asymmetry": 0.62, "isotope": "17O", "quadrupole_coupling_size_MHz": 2.09, "highest_NQR_line_MHz": 0.59}, "O10": {"Vzz_1e21_V_per_m2": 3.93, "asymmetry": 0.22, "isotope": "17O", "quadrupole_coupling_size_MHz": 2.43, "highest_NQR_line_MHz": 0.722}, "O11": {"Vzz_1e21_V_per_m2": -3.81, "asymmetry": 0.46, "isotope": "17O", "quadrupole_coupling_size_MHz": 2.36, "highest_NQR_line_MHz": 0.682}, "O12": {"Vzz_1e21_V_per_m2": -1.99, "asymmetry": 0.16, "isotope": "17O", "quadrupole_coupling_size_MHz": 1.23, "highest_NQR_line_MHz": 0.368}}}, "ground_state": {"method": "r²SCAN+U", "program": "dft", "energy_above_hull_meV_per_atom": 39, "magnetic_order": "ferromagnetic", "kind_of_order_is_decided_in_this_method": false}, "notes_on_the_results": {"notes": ["By Löwdin's projections, V1's d orbitals hold 3.24 electrons, and dxy + dx²−y² − (dxz + dyz)/2 − dz² is −0.49, with z along the axis of Vzz; V3's d orbitals hold 3.21 electrons, and dxy + dx²−y² − (dxz + dyz)/2 − dz² is −0.20, with z along the axis of Vzz; V4's d orbitals hold 3.23 electrons, and dxy + dx²−y² − (dxz + dyz)/2 − dz² is −0.29, with z along the axis of Vzz. These counts move charge from anions to cations, so they compare only between sites with like neighbours, and to about 0.03 electron. A positive imbalance makes Vzz more positive, but uneven p orbitals, which aren't counted, often outweigh it.", "Where the asymmetry is near 1, Vzz's sign and axis say little.", "The remaining notes are on the crystal's structure and ground state.", "The magnetic order is undecided, since the lowest states are too close to rank with confidence.", "The gap depends on the order: in r²SCAN+U and on the same k-points, another state, with opposed spins and no net moment, has a gap that is 0.06 eV wider.", "The electrons with a U may settle in several states, and this is the lowest that a search found in this cell."]}, "run_times": {"this_property": ["r²SCAN+U single point with electric field gradients (18 atoms, 192 k-points, spin-polarised): 96 s on 16 vCPUs (AMD EPYC).", "r²SCAN+U single point (18 atoms, 192 k-points, spin-polarised): 78 s on 16 vCPUs (AMD EPYC).", "Together these used 46 vCPU-minutes."]}}